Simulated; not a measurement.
{"conductor": "Rh (fcc)", "boundary": "Σ3 (112)[1-10] symmetric tilt boundary", "disorientation_deg": 60.0, "guest": "P", "series": ["The resistance that guests add to the Σ3 (112)[1-10] symmetric tilt boundary of Rh (fcc)", "The resistance that P adds to conductors' grain boundaries"], "method": "Landauer transmission at zero bias between two semi-infinite perfect crystals, from plane-wave PAW DFT in our DFT code, in r²SCAN, PBEsol and LAK (the meta-GGA of Lebeda, Aschebrock and Kümmel), all on one structure. The junction's potential comes from a slab of 63 atoms, with about 15 Å or more of each crystal, k-points that span 38 Å or more, a Gaussian smearing of 0.1 eV and no search for lower electronic states. Each crystal's potential comes from a bulk run of its own. The plane waves fade out smoothly around 450 eV in r²SCAN, 360 eV in PBEsol and 570 eV in LAK. The conductance per area, G, is averaged over the electrons' energies at 300 K, with the atoms at rest, and is summed over 728 inequivalent k-points in r²SCAN, which the program refined. With G₁ and G₂ the perfect crystals' ballistic conductances, the specific resistance is 1/G − (1/G₁ + 1/G₂)/2, a formula that takes the arriving electrons' directions to be randomised. 1 fΩ m² is 10⁻¹⁵ Ω m². Those sizes and methods are of the cell with 5.65 guests per nm². The clean boundary has the same cutoffs, in its own repeat.", "structure_found_by": "The clean boundary is flat, ordered and at 0 K. 2,551 trials on interatomic potentials, ranked by the learned potential PET-MAD, proposed its forms. r²SCAN relaxed the best in a periodic bicrystal, whose boundaries are about 13 Å apart, and this is the lowest that ended soundly, or the simplest that ties with it. It was then set between two perfect crystals at r²SCAN's lattice, which were held at the offset of that bicrystal's grains, and r²SCAN relaxed the 19 Å between them again, in a slab with about 7 Å or more of each. At 1.41 guests per nm², a learned potential proposed the guest's sites, r²SCAN relaxed 7 of them, and the lowest sound one was taken. Each denser cell starts from that site in a smaller repeat, with no new search, so it needn't be the lowest form at its coverage, and whether it would form wasn't calculated. Every cell was relaxed as a bicrystal with guests at one of its two boundaries, whose grains could part and slide, and then between perfect crystals as the clean one was. The guests are an ordered array, and not a random one. The dilute guest had no moment over 0.1 μB, so no cell has spin.", "tests": "On 15 ordered grain boundaries in 11 conductors, 25 Å of each crystal in the slab changed the resistance by at most 0.5%. Relaxing a region about 10 Å thicker around each of those boundaries changed its resistance by at most 2%. As a second code, SIESTA with TBtrans repeated 200 of our smaller ordered boundaries in PBEsol, on the same structures and by the same formula. Of those, 95 had a guest, and 183 were drawn at random. It gave no result on 2 more. Our DFT code's whole resistance differed from SIESTA's by a median 1.3%, and by at most 20%. In seven null tests, in which the guest was the host's own atom in a shaken supercell, the resistance came within 1.5% of the clean boundary's, and our margin for a real change is twice that. Without the refined run, what the guests add in the main method moved by a median 0.2% of the clean boundary's resistance, and by at most 3%, in 51 cells of 19 cases. A null test at copper's coherent twin was then 3.6% off, so without that run the margin is 7% at a boundary that reflects under a tenth.", "lab_check": "We found no usable measurement of what a known amount of an impurity adds to a boundary's resistance. On elemental metals' clean boundaries this method missed its lab check, as in earlier studies, since real polycrystals resisted up to several times as much.", "the_dilute_site": {"about": "In r²SCAN, PBEsol and RPBE, on r²SCAN's structures, scaled to each method's lattice, at a fixed length and at 0 K. A negative energy favours the boundary over the guest's lowest site in the bulk. In 20 tests, twice the area moved such an energy by about 0.04 eV on average (3 to 6% of the mean size), and by 0.2 eV at most. The lab check above isn't of these energies.", "sort": "an added atom", "distance_from_the_boundary's_plane_A": 0.47, "segregation_energy_eV": {"r²SCAN": -1.41, "PBEsol": -1.29, "RPBE": -1.4}}, "by_coverage": [{"guests_per_nm2": 1.41, "guests'_spacing_along_their_rows_and_between_those_A": [8.5, 8.3], "doubts": ["Some of these results are doubtful; see the notes after them."], "results": {"r²SCAN": {"specific_resistance_fOhm_m2": 0.359, "conductance_per_fOhm_m2": 1.264, "perfect_crystal's_ballistic_conductance_per_fOhm_m2": 2.31, "percent_of_channels_reflected": 45.3, "program's_estimate_of_the_k_sum's_error_in_the_conductance_percent": 0.8}, "PBEsol": {"specific_resistance_fOhm_m2": 0.37, "conductance_per_fOhm_m2": 1.242, "perfect_crystal's_ballistic_conductance_per_fOhm_m2": 2.29, "percent_of_channels_reflected": 45.9, "program's_estimate_of_the_k_sum's_error_in_the_conductance_percent": 0.8}, "LAK": {"specific_resistance_fOhm_m2": 0.345, "conductance_per_fOhm_m2": 1.293, "perfect_crystal's_ballistic_conductance_per_fOhm_m2": 2.33, "percent_of_channels_reflected": 44.6, "program's_estimate_of_the_k_sum's_error_in_the_conductance_percent": 0.8}}, "clean_boundary's_specific_resistance_fOhm_m2": {"r²SCAN": 0.368, "PBEsol": 0.385, "LAK": 0.347}, "added_resistance_fOhm_m2": {"r²SCAN": -0.009, "PBEsol": -0.016, "LAK": -0.003}, "added_as_percent_of_the_clean": {"r²SCAN": -2, "PBEsol": -4, "LAK": -1}, "agreement": "The change is within our margin of 3% in some of the methods.", "in_r²SCAN": {"guest's_neighbours_within_1.25_times_its_shortest_bonds_A": {"Rh": [2.19, 2.21, 2.21, 2.31, 2.31, 2.37, 2.37]}, "widening_over_the_clean_boundary_A": 0.15, "grains'_slide_from_the_start_A": 0.02, "largest_change_in_a_distance_under_3.5_A_from_the_start_A": 0.04, "guest's_Bader_charge_e": 0.24}, "notes_on_the_results": {"doubts": ["In r²SCAN and PBEsol and LAK this cell or the clean one lacks the second, refined self-consistent run, so their difference is less sure."]}}, {"guests_per_nm2": 2.83, "guests'_spacing_along_their_rows_and_between_those_A": [5.4, 6.6], "doubts": ["Some of these results are doubtful; see the notes after them."], "results": {"r²SCAN": {"specific_resistance_fOhm_m2": 0.354, "conductance_per_fOhm_m2": 1.271, "perfect_crystal's_ballistic_conductance_per_fOhm_m2": 2.31, "percent_of_channels_reflected": 45.0, "program's_estimate_of_the_k_sum's_error_in_the_conductance_percent": 0.8}, "PBEsol": {"specific_resistance_fOhm_m2": 0.362, "conductance_per_fOhm_m2": 1.254, "perfect_crystal's_ballistic_conductance_per_fOhm_m2": 2.3, "percent_of_channels_reflected": 45.4, "program's_estimate_of_the_k_sum's_error_in_the_conductance_percent": 0.8}, "LAK": {"specific_resistance_fOhm_m2": 0.346, "conductance_per_fOhm_m2": 1.29, "perfect_crystal's_ballistic_conductance_per_fOhm_m2": 2.33, "percent_of_channels_reflected": 44.6, "program's_estimate_of_the_k_sum's_error_in_the_conductance_percent": 0.7}}, "clean_boundary's_specific_resistance_fOhm_m2": {"r²SCAN": 0.368, "PBEsol": 0.385, "LAK": 0.347}, "added_resistance_fOhm_m2": {"r²SCAN": -0.013, "PBEsol": -0.023, "LAK": -0.002}, "added_as_percent_of_the_clean": {"r²SCAN": -4, "PBEsol": -6, "LAK": 0}, "agreement": "The change is within our margin of 3% in some of the methods.", "in_r²SCAN": {"guest's_neighbours_within_1.25_times_its_shortest_bonds_A": {"Rh": [2.2, 2.23, 2.23, 2.33, 2.33, 2.39, 2.39, 2.73]}, "widening_over_the_clean_boundary_A": 0.3, "grains'_slide_from_the_start_A": 0.09, "largest_change_in_a_distance_under_3.5_A_from_the_start_A": 0.28, "guest's_Bader_charge_e": 0.2}, "notes_on_the_results": {"doubts": ["In r²SCAN and PBEsol and LAK this cell or the clean one lacks the second, refined self-consistent run, so their difference is less sure."]}}, {"guests_per_nm2": 5.65, "guests'_spacing_along_their_rows_and_between_those_A": [2.7, 6.6], "doubts": ["Some of these results are doubtful; see the notes after them."], "results": {"r²SCAN": {"specific_resistance_fOhm_m2": 0.485, "conductance_per_fOhm_m2": 1.09, "perfect_crystal's_ballistic_conductance_per_fOhm_m2": 2.31, "percent_of_channels_reflected": 52.9, "program's_estimate_of_the_k_sum's_error_in_the_conductance_percent": 0.8}, "PBEsol": {"specific_resistance_fOhm_m2": 0.485, "conductance_per_fOhm_m2": 1.087, "perfect_crystal's_ballistic_conductance_per_fOhm_m2": 2.3, "percent_of_channels_reflected": 52.7, "program's_estimate_of_the_k_sum's_error_in_the_conductance_percent": 0.7}, "LAK": {"specific_resistance_fOhm_m2": 0.489, "conductance_per_fOhm_m2": 1.09, "perfect_crystal's_ballistic_conductance_per_fOhm_m2": 2.33, "percent_of_channels_reflected": 53.3, "program's_estimate_of_the_k_sum's_error_in_the_conductance_percent": 0.8}}, "clean_boundary's_specific_resistance_fOhm_m2": {"r²SCAN": 0.368, "PBEsol": 0.385, "LAK": 0.347}, "added_resistance_fOhm_m2": {"r²SCAN": 0.118, "PBEsol": 0.099, "LAK": 0.141}, "added_as_percent_of_the_clean": {"r²SCAN": 32, "PBEsol": 26, "LAK": 41}, "agreement": "All 3 methods with a value have it raise the resistance, by 26% to 41%.", "in_r²SCAN": {"guest's_neighbours_within_1.25_times_its_shortest_bonds_A": {"Rh": [2.23, 2.29, 2.29, 2.38, 2.38, 2.46, 2.46, 2.7], "P": [2.69, 2.69]}, "widening_over_the_clean_boundary_A": 0.57, "grains'_slide_from_the_start_A": 0.24, "largest_change_in_a_distance_under_3.5_A_from_the_start_A": 0.3, "guest's_Bader_charge_e": 0.2}, "notes_on_the_results": {"doubts": ["In r²SCAN and PBEsol and LAK this cell or the clean one lacks the second, refined self-consistent run, so their difference is less sure."]}}], "the_boundary": {"about": "In r²SCAN, for the clean boundary in the periodic bicrystal. A bond joins atoms within 3.24 Å. An atom is disturbed if its neighbours lie, as a root mean square, over a tenth of the shortest bond from their places in either grain.", "lattice_constants_A": [3.801, 3.801, 3.801], "energy_J_m2": 0.969, "excess_volume_A3_per_A2": 0.21, "repeat's_area_A2": 17.7, "the_boundary's_plane_is": "a glide plane", "disturbed_atoms_per_nm2": 33.9, "net_bonds_missing_per_nm2": 22.6, "shortest_distances_A": {"bicrystal": {"Rh–Rh": 2.59}, "bulk": {"Rh–Rh": 2.69}}}, "structure_at_5.65_guests_per_nm2": {"guest's_place_among_the_atoms_between_counted_from_0": 11, "repeat_in_the_plane_A": [[2.6874, 0.0, 0.0], [0.0, 6.5829, 0.0]], "lower_crystal": {"fills_the_heights_below_A": 3.194, "vectors_A": [[-2.6874, 0.0, 0.0], [0.0, -6.5829, 0.0], [1.3437, -2.1943, 0.7758]], "atoms_A": [["Rh", 0.67, 3.848, 6.685]]}, "atoms_between_A": [["Rh", 0.67, 6.041, 3.59], ["Rh", 2.014, 3.839, 4.356], ["Rh", 0.67, 1.651, 5.147], ["Rh", 2.014, 6.04, 5.894], ["Rh", 0.67, 3.846, 6.685], ["Rh", 2.014, 1.658, 7.488], ["Rh", 0.67, 6.054, 8.189], ["Rh", 2.014, 3.861, 9.016], ["Rh", 0.67, 1.682, 9.801], ["Rh", 2.014, 6.055, 10.578], ["Rh", 0.67, 3.761, 11.364], ["P", 0.67, 6.25, 12.416], ["Rh", 2.014, 1.724, 12.501], ["Rh", 2.014, 4.639, 13.544], ["Rh", 0.67, 0.392, 14.528], ["Rh", 2.014, 2.516, 15.2], ["Rh", 0.67, 4.678, 15.957], ["Rh", 2.014, 0.294, 16.815], ["Rh", 0.67, 2.515, 17.53], ["Rh", 2.014, 4.703, 18.303], ["Rh", 0.67, 0.309, 19.112], ["Rh", 2.014, 2.505, 19.849], ["Rh", 0.67, 4.693, 20.643], ["Rh", 2.014, 0.309, 21.43], ["Rh", 0.67, 2.507, 22.183]], "upper_crystal": {"fills_the_heights_above_A": 22.585, "vectors_A": [[2.6874, 0.0, 0.0], [0.0, 6.5829, 0.0], [-1.3437, 2.1943, 0.7758]], "atoms_A": [["Rh", 0.67, 0.316, 19.094]]}}, "run_times": ["r²SCAN relaxation between two leads, in our DFT code, 2 runs (42 to 43 atoms): 49 to 177 s each on 16 vCPUs (AMD EPYC, AMD EPYC 9755).", "r²SCAN relaxation of a bicrystal and its third vector, in our DFT code, 2 runs (128 to 129 atoms): 56 to 168 s each on 32 vCPUs (AMD EPYC, Intel Xeon).", "r²SCAN relaxation between two leads, in our DFT code, 2 runs (85 to 169 atoms): 13 to 32 s each on one H100.", "r²SCAN transmission in our DFT code, 2 runs (125 to 249 atoms): 103 to 360 s each on one H100.", "PBEsol transmission in our DFT code, 2 runs (125 to 249 atoms): 99 to 402 s each on one H100.", "LAK transmission in our DFT code, 2 runs (125 to 249 atoms): 141 to 411 s each on one H100.", "r²SCAN transmission in our DFT code, 2 runs (62 to 63 atoms): 545 to 1,319 s each on 16 vCPUs (Intel Xeon 6975P-C).", "PBEsol transmission in our DFT code, 2 runs (62 to 63 atoms): 543 to 1,017 s each on 16 vCPUs (Intel Xeon 6975P-C).", "LAK transmission in our DFT code, 2 runs (62 to 63 atoms): 691 to 1,273 s each on 16 vCPUs (Intel Xeon 6975P-C).", "r²SCAN relaxation of a bicrystal and its third vector, in our DFT code, 4 runs (32 to 65 atoms): 22 to 170 s each on 16 vCPUs (AMD EPYC 9755, Intel Xeon 6975P-C)."]}